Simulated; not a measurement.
{"formula": "ZnS", "space_group": "P3m1", "property": "band gap", "method": {"name": "HSE06, without phonons or spin–orbit coupling, but for the values that name the coupling", "program": "dft", "known_error": "In our tests on 150 semiconductors to which it gave 1 to 4 eV, HSE06 missed the measured gap by 0.3 eV on average, and was up to about 1 eV too narrow in ionic ones."}, "values": {"band_gap_eV": 3.39, "gap_type": "direct", "valence_top_at": "Γ", "conduction_bottom_at": "Γ", "least_direct_gap_eV": 3.39, "band_gap_with_spin_orbit_eV": 3.38}, "measured": ["Measured on ZnS (sphalerite, F-43m): band gap 3.6 eV (at Γ).", "Measured on ZnS (sphalerite, F-43m): band gap 3.6 eV.", "Measured on ZnS (phase not stated): band gap 3.7 eV (298 K).", "Measured on ZnS (zincblende, F-43m): band gap 3.66 eV (300 K, direct).", "Measured on ZnS (sphalerite, F-43m): band gap 3.7 eV (0 K).", "Measured on ZnS (zinc blende, F-43m): band gap 3.7 eV."], "structure": {"cell": {"a": 3.81, "c": 62.276}, "sites": [["Zn", "1a", 0, 0, 0], ["Zn", "1a", 0, 0, 0.1001], ["Zn", "1a", 0, 0, 0.25], ["Zn", "1a", 0, 0, 0.4], ["Zn", "1a", 0, 0, 0.55], ["Zn", "1a", 0, 0, 0.6999], ["Zn", "1a", 0, 0, 0.8], ["Zn", "1b", "1/3", "2/3", 0.05], ["Zn", "1b", "1/3", "2/3", 0.2], ["Zn", "1b", "1/3", "2/3", 0.35], ["Zn", "1b", "1/3", "2/3", 0.4501], ["Zn", "1b", "1/3", "2/3", 0.6], ["Zn", "1b", "1/3", "2/3", 0.75], ["Zn", "1b", "1/3", "2/3", 0.9], ["Zn", "1c", "2/3", "1/3", 0.1501], ["Zn", "1c", "2/3", "1/3", 0.3], ["Zn", "1c", "2/3", "1/3", 0.5], ["Zn", "1c", "2/3", "1/3", 0.65], ["Zn", "1c", "2/3", "1/3", 0.85], ["Zn", "1c", "2/3", "1/3", 0.95], ["S", "1a", 0, 0, 0.0375], ["S", "1a", 0, 0, 0.1376], ["S", "1a", 0, 0, 0.2875], ["S", "1a", 0, 0, 0.4375], ["S", "1a", 0, 0, 0.5875], ["S", "1a", 0, 0, 0.7374], ["S", "1a", 0, 0, 0.8375], ["S", "1b", "1/3", "2/3", 0.0876], ["S", "1b", "1/3", "2/3", 0.2375], ["S", "1b", "1/3", "2/3", 0.3874], ["S", "1b", "1/3", "2/3", 0.4875], ["S", "1b", "1/3", "2/3", 0.6375], ["S", "1b", "1/3", "2/3", 0.7875], ["S", "1b", "1/3", "2/3", 0.9375], ["S", "1c", "2/3", "1/3", 0.1875], ["S", "1c", "2/3", "1/3", 0.3375], ["S", "1c", "2/3", "1/3", 0.5375], ["S", "1c", "2/3", "1/3", 0.6874], ["S", "1c", "2/3", "1/3", 0.8874], ["S", "1c", "2/3", "1/3", 0.9875]], "relaxed_in": "r²SCAN", "starting_structure": "a calculated one from the Materials Project"}, "ground_state": {"method": "r²SCAN", "program": "dft", "energy_above_hull_meV_per_atom": 0, "band_gap_eV": 2.71, "magnetic_order": "none"}, "notes_on_the_results": {"notes": ["The gap with spin–orbit coupling is HSE06's, less the 0.01 eV that the coupling takes from the gap in r²SCAN on this structure."]}, "run_times": {"this_property": ["HSE06 single point with band energies (40 atoms, 36 k-points, bands at 1 k-point): 67 s on 32 vCPUs (Intel Xeon).", "r²SCAN+SOC single point with band energies (40 atoms, 36 k-points, with a search for the band edges over many further k-points): 3.4 min on 16 vCPUs (AMD EPYC).", "Together these used 90 vCPU-minutes.", "Of these, the runs added for a study of the band edges with spin–orbit coupling (methods run: r²SCAN+SOC) used 54 vCPU-minutes.", "A calculation may also rest on runs that weren't added for it."]}}